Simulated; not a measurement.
{"formula": "La(HCO2)3", "space_group": "R3m", "property": "relaxed structure and formation energy", "method": {"name": "r²SCAN", "program": "dft", "known_error": "On oxides and halides in our tests, it missed measured formation enthalpies by 0.07 eV per atom and volumes by 1% on average. Its competing phases and elements may have used any of our builds. Put on one zero, their energies agreed within 0.13 meV per atom in nine of ten, but about one magnetic run in fifty ended in another state."}, "notes": ["A learned potential took the relaxation's first steps, and DFT finished it. No distortion of lower symmetry was looked for, except any that an order of spins or orbitals brings, so the crystal may be unstable against one.", "The hull is built from a list of measured and predicted phases of these elements, in the same method. Most of those were relaxed by a learned potential and then loosely by DFT, which in a few left the potential's cell as it was.", "The formation energy leaves out zero-point energy, which matters with so much hydrogen.", "An organic compound can lie far above the hull and still keep, since its bonds change only over high barriers.", "A label such as O1 counts that element's sites, in the structure's order.", "The formation energy is relative to double hcp La, H₂ molecules, graphite and O₂ molecules.", "Our list of phases has no other structure of this formula, so none was compared.", "The gap in r²SCAN is typically 20 to 30% too narrow, by our tests."], "values": {"formation_energy_eV_per_atom": -1.56, "energy_above_hull_meV_per_atom": 123, "cohesive_energy_eV_per_atom": 5.47, "band_gap_eV": 4.75, "gap_is_direct": false, "least_direct_gap_eV": 4.79, "density_g_per_cm3": 3.28, "volume_Å3_per_atom": 10.66, "magnetic_order": "none", "dimensions_of_bonding": 3, "is_polar": true, "nearest_neighbours_Å": {"H–C": 1.1, "C–O": 1.25, "La–O": 2.51}, "neighbours": {"La": "9 O (3 at 2.51, 3 at 2.61 and 3 at 2.63 Å)", "H": "1 C at 1.10 Å", "C": "1 H at 1.10 Å and 2 O at 1.25 and 1.27 Å (O–C–O 124°)", "O1": "1 C at 1.25 Å and 1 La at 2.51 Å", "O2": "1 C at 1.27 Å and 2 La at 2.61 and 2.63 Å"}, "lowest_mixture_of_other_formulas": [{"formula": "La2(CO3)3", "space_group": "I2_13", "share_of_atoms": 0.538, "formation_energy_eV_per_atom": -2.454, "structure_is_from": "our own calculations"}, {"formula": "H2O", "space_group": "Cmc2_1", "share_of_atoms": 0.346, "formation_energy_eV_per_atom": -1.045, "structure_is_from": "the Materials Project"}, {"formula": "C", "share_of_atoms": 0.115}], "energy_above_that_mixture_meV_per_atom": 123}, "structure": {"cell": {"a": 10.729, "c": 4.171}, "sites": [["La", "3a", 0, 0, 0], ["H", "9b", 0.1616, 0.8384, 0.4569], ["C", "9b", 0.1805, 0.8195, 0.2071], ["O", "9b", 0.135, 0.865, 0.9861], ["O", "9b", 0.248, 0.752, 0.1638]], "relaxed_in": "r²SCAN", "before_relaxation": {"source": "a calculated one from the Materials Project", "space_group": "R3m", "cell": {"a": 10.861, "c": 4.168}, "sites": [["La", "3a", 0, 0, 0], ["H", "9b", 0.1621, 0.8379, 0.4574], ["C", "9b", 0.181, 0.819, 0.2062], ["O", "9b", 0.1354, 0.8646, 0.9828], ["O", "9b", 0.2483, 0.7517, 0.1628]]}}, "notes_on_the_results": {"notes": ["Through its 9 O, La shares faces with 2 La. That count leaves out C.", "The relaxed crystal is itself among the listed phases, one from the Materials Project, and the Materials Project or the COD lists a sample in its space group.", "No moments survive from a start with parallel spins.", "The band gap is indirect, from a point near k = (0, 0, 0.51) to the zone-boundary point k = (0, 1, 0.5). The least direct gap lies at the zone-boundary point k = (0, 1, 0.5). Here k is in the reciprocal axes of the conventional cell."]}, "run_times": {"relaxation_and_ground_state": ["r²SCAN single point, 2 runs (13 atoms): 6 s (112 k-points, spin-polarised) and 15 s (320 k-points) on 4 vCPUs (Intel Xeon).", "r²SCAN relaxation (13 atoms, 112 k-points, 6 steps): 8 s on 4 vCPUs (Intel Xeon 6975P-C).", "r²SCAN single point with band energies (13 atoms, 112 k-points, bands at 61 k-points): 4 s on 16 vCPUs (AMD EPYC).", "r²SCAN single point with band energies (13 atoms, 112 k-points, bands at 9 k-points): 6 s on 4 vCPUs (Intel Xeon 6975P-C).", "Together these used 3.4 vCPU-minutes."]}}